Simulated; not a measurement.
{"formula": "MgCoIn", "space_group": "Pmmm", "property": "plasma frequency and Fermi velocity", "method": {"name": "r²SCAN", "program": "The DFT code and BoltzTraP2 26.3.1", "known_error": "In our tests on 28 metals, its plasma frequencies missed the measured ones by 13% in the median and were mostly too high, most of all in the magnets Fe and FeSn, at 1.7 and 2.6 times the measured."}, "notes": ["BoltzTraP2 interpolated the bands from 1984 irreducible k-points. The sums over the Fermi surface are at 300 K, without spin–orbit coupling. The plasma frequency is Drude's, unscreened. All electrons are taken to have one mean free path λ, which isn't calculated. Correlations that make electrons heavier are left out.", "These are the figures of the magnetic order that is given, and can change much with that order.", "The remaining notes are on the crystal's structure and ground state.", "r²SCAN puts the magnetic metals Cr, Fe and Co too low in energy beside many of their compounds, so one that has been made can seem unstable, most of all where that element is among its competing phases.", "r²SCAN can give a metal moments that are too large, or that the real one lacks, and can choose the wrong order."], "caution": "Some of these results are doubtful; see the notes after them.", "structure": {"cell": {"a": 2.924, "b": 4.336, "c": 4.529}, "sites": [["Mg", "1a", 0, 0, 0], ["Co", "1d", 0.5, 0, 0.5], ["In", "1g", 0, 0.5, 0.5]], "relaxed_in": "r²SCAN", "starting_structure": "a calculated one from the Alexandria database"}, "values": {"plasma_frequency_eV": 1.06, "rms_fermi_velocity_1e5_m_per_s": 2.68, "resistivity_times_mean_free_path_1e-16_ohm_m2": 137, "lowest_plasma_frequency_eV": 0.99, "highest_plasma_frequency_eV": 1.17, "resistivity_times_mean_free_path_along_best_axis_1e-16_ohm_m2": 130, "resistivity_times_mean_free_path_along_worst_axis_1e-16_ohm_m2": 140}, "ground_state": {"method": "r²SCAN", "program": "dft", "energy_above_hull_meV_per_atom": 142, "magnetic_order": "antiferromagnetic"}, "notes_on_the_results": {"notes": ["The plasma frequency is 1.17 eV along b, 1.01 along a and 0.99 along c, with a root mean square of 1.06. On their own k-mesh, these sums have 0.11 states per eV and atom at the Fermi level.", "The resistivity times λ is 130 × 10⁻¹⁶ Ω m² along c, 140 along a and 140 along b, with a harmonic mean of 137.", "In this method it has few carriers, whose number rests on a slight overlap of the bands, so these figures are only rough."]}, "run_times": {"this_property": ["r²SCAN single point with band energies, 8 runs (6 atoms, 768 k-points, spin-polarised): from 10 s (bands at 125 k-points) to 36 s (bands at 320 k-points) on 16 vCPUs, summing to 2.6 min.", "BoltzTraP2, band interpolation and Boltzmann transport, 4 runs (6 atoms, 8 bands): from 6 s (125 irreducible k-points) to 32 s (1,984 irreducible k-points) on 4 vCPUs (AMD EPYC), summing to 55 s.", "Together these used 45 vCPU-minutes."]}}